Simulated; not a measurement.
{"series": "Capture at the (+2/+1) level of Mg_Al in α-Al₂O₃, alone and with a neighbouring defect", "what_changes": "the neighbour", "about": "These values are gathered from the members' own records, and the series may have further members that aren't given here. A pair of members is compared in the methods that have both. The methods disagree on it if two put it in opposite orders, each by more than any stated margin, and it's otherwise too close to tell if one is within that margin. Signs are counted likewise. A percentage is null where the mean size is within the margin. Agreement between methods doesn't show that they're right.", "quantities": [{"quantity": "the level above the valence band, in eV", "methods_and_checks": ["DFT, in supercells of 120 to 224 sites, with the screened hybrid HSE06, r²SCAN with 1/ε∞ of exact exchange (DD-r²SCAN), the middle-range hybrid HISS and plain r²SCAN. Each has its own band edges and its own curves, along the line between the two charges' minima. A small v is a vacancy. HSE06's levels passed their lab check, missing 55 measured ones, mostly in Si, Ge and GaN, by 0.13 eV on average (10% of the gap), while HISS's and r²SCAN's failed it. HSE06's differences within a host missed by 0.14 eV, nearly their own mean size, its only three in oxides were about 0.4 eV too shallow, and no gate oxide or silicon nitride was checked."], "members": [{"member": "Mg_Al–v_Al", "note": "Its own record has further notes. It's outside the gap in r²SCAN. The search for starts, in HSE06 or r²SCAN, met a state well under its own lowest Mg_Al–v_Al(+2), at this charge or another, in which the host had rearranged further or another defect had formed. That state wasn't taken as a start. The search for starts, in HSE06 or r²SCAN, met a state well under its own lowest Mg_Al–v_Al(+1), at this charge or another, in which the host had rearranged further or another defect had formed. That state wasn't taken as a start.", "HSE06": 0.53, "DD-r²SCAN": 1.54, "HISS": 1.06, "r²SCAN": -0.28}, {"member": "Mg_Al–H_i", "note": "+1 is never the stable charge. Its own record has further notes. In Mg_Al–H_i(+2), Mg has left its site. In Mg_Al–H_i(+1), Mg has left its site. It's outside the gap in r²SCAN.", "HSE06": 0.5, "DD-r²SCAN": 1.56, "HISS": 1.01}, {"member": "C_Al–Mg_Al", "note": "Its own record has further notes. It's outside the gap in r²SCAN.", "HSE06": 0.59, "DD-r²SCAN": 1.65, "HISS": 1.09, "r²SCAN": -0.02}, {"member": "C_O–Mg_Al", "note": "Its own record has further notes. In C_O–Mg_Al(+2), C has left its site. In C_O–Mg_Al(+1), C has left its site.", "HSE06": 3.01, "DD-r²SCAN": 4.18, "HISS": 3.69, "r²SCAN": 2.23}, {"member": "Cl_O–Mg_Al", "note": "+1 is never the stable charge. Its own record has further notes. In Cl_O–Mg_Al(+2), Mg has left its site. In Cl_O–Mg_Al(+1), Mg has left its site. The search for starts, in HSE06 or r²SCAN, met a state well under its own lowest Cl_O–Mg_Al(+2), at this charge or another, in which the host had rearranged further or another defect had formed. That state wasn't taken as a start.", "HSE06": 0.72, "DD-r²SCAN": 1.77, "HISS": 1.21, "r²SCAN": 0.07}, {"member": "Ca_Al–Mg_Al", "note": "Its own record has further notes. It's outside the gap in r²SCAN. The search for starts, in HSE06 or r²SCAN, met a state well under its own lowest Ca_Al–Mg_Al(+2), at this charge or another, in which the host had rearranged further or another defect had formed. That state wasn't taken as a start. The search for starts, in HSE06 or r²SCAN, met a state well under its own lowest Ca_Al–Mg_Al(+1), at this charge or another, in which the host had rearranged further or another defect had formed. That state wasn't taken as a start.", "DD-r²SCAN": 1.2, "HISS": 0.66, "r²SCAN": -0.29}, {"member": "Mg_Al–Cu_i", "note": "Its own record has further notes.", "HSE06": 1.22, "DD-r²SCAN": 2.1, "HISS": 1.53, "r²SCAN": 0.93}, {"member": "Mg_Al–Y_Al", "note": "Its own record has further notes. It's outside the gap in r²SCAN.", "DD-r²SCAN": 1.21, "HISS": 0.67, "r²SCAN": -0.39}, {"member": "La_Al–Mg_Al", "note": "Its own record has further notes. It's outside the gap in r²SCAN. The search for starts, in HSE06 or r²SCAN, met a state well under its own lowest La_Al–Mg_Al(+1), at this charge or another, in which the host had rearranged further or another defect had formed. That state wasn't taken as a start.", "HSE06": 0.31, "DD-r²SCAN": 1.35, "HISS": 0.79, "r²SCAN": -0.31}]}, {"quantity": "the mean of the two charges' relaxation energies, in eV", "methods_and_checks": ["DFT, in supercells of 120 to 224 sites, with the screened hybrid HSE06, r²SCAN with 1/ε∞ of exact exchange (DD-r²SCAN), the middle-range hybrid HISS and plain r²SCAN. Each has its own band edges and its own curves, along the line between the two charges' minima. A small v is a vacancy. These missed their lab check: 20 in HSE06, mostly in GaN, were too large by 0.17 eV on average (53% of their mean), as an offset and not a factor, though changes within a host were good to 28%."], "members": [{"member": "Mg_Al–v_Al", "note": "Its own record has further notes. HSE06's and r²SCAN's rest on an extended curve. In HSE06, DD-r²SCAN, HISS and r²SCAN Mg_Al–v_Al(+1) changes its electronic state on the way to the conduction band, probably as its remaining hole hops to the carrier's atom.", "DD-r²SCAN": 1.68, "HISS": 1.69, "r²SCAN": 0.73}, {"member": "Mg_Al–H_i", "note": "+1 is never the stable charge. Its own record has further notes. In Mg_Al–H_i(+2), Mg has left its site. In Mg_Al–H_i(+1), Mg has left its site. HSE06's and r²SCAN's rest on an extended curve.", "HSE06": 1.25, "DD-r²SCAN": 1.63, "HISS": 1.63}, {"member": "C_Al–Mg_Al", "note": "Its own record has further notes. HSE06's, HISS's and r²SCAN's rest on an extended curve.", "HSE06": 1.34, "DD-r²SCAN": 1.66, "HISS": 1.68, "r²SCAN": 0.89}, {"member": "C_O–Mg_Al", "note": "Its own record has further notes. In C_O–Mg_Al(+2), C has left its site. In C_O–Mg_Al(+1), C has left its site.", "HSE06": 1.73, "DD-r²SCAN": 1.86, "HISS": 1.86, "r²SCAN": 1.71}, {"member": "Cl_O–Mg_Al", "note": "+1 is never the stable charge. Its own record has further notes. In Cl_O–Mg_Al(+2), Mg has left its site. In Cl_O–Mg_Al(+1), Mg has left its site. r²SCAN's rests on an extended curve.", "HSE06": 1.29, "DD-r²SCAN": 1.59, "HISS": 1.58, "r²SCAN": 0.91}, {"member": "Ca_Al–Mg_Al", "note": "Its own record has further notes. HSE06's, HISS's and r²SCAN's rest on an extended curve.", "HSE06": 1.44, "DD-r²SCAN": 1.66, "HISS": 1.7, "r²SCAN": 0.58}, {"member": "Mg_Al–Cu_i", "note": "Its own record has further notes.", "HSE06": 1.22, "DD-r²SCAN": 1.33, "HISS": 1.32, "r²SCAN": 1.1}, {"member": "Mg_Al–Y_Al", "note": "Its own record has further notes. HSE06's, DD-r²SCAN's and HISS's rest on an extended curve.", "HSE06": 1.42, "DD-r²SCAN": 1.78, "HISS": 1.77, "r²SCAN": 0.44}, {"member": "La_Al–Mg_Al", "note": "Its own record has further notes. HSE06's and r²SCAN's rest on an extended curve. In HSE06, DD-r²SCAN, HISS and r²SCAN La_Al–Mg_Al(+1) changes its electronic state on the way to the conduction band, probably as its remaining hole hops to the carrier's atom.", "DD-r²SCAN": 1.67, "HISS": 1.64, "r²SCAN": 0.61}]}, {"quantity": "the classical barrier to capturing a hole, in eV, where the level is in the gap and the curves give one under 2.5", "methods_and_checks": ["DFT, in supercells of 120 to 224 sites, with the screened hybrid HSE06, r²SCAN with 1/ε∞ of exact exchange (DD-r²SCAN), the middle-range hybrid HISS and plain r²SCAN. Each has its own band edges and its own curves, along the line between the two charges' minima. A small v is a vacancy. These missed their lab check: half of 16 in HSE06 were 0.12 to 2.3 eV where the measured activation energy is under 0.09, so a high one doesn't show that the real capture is slow."], "members": [{"member": "Mg_Al–v_Al", "note": "Its own record has further notes. DD-r²SCAN's and HISS's rest on an extended curve.", "DD-r²SCAN": 0.01, "HISS": 0.09}, {"member": "Mg_Al–H_i", "note": "+1 is never the stable charge. Its own record has further notes. In Mg_Al–H_i(+2), Mg has left its site. In Mg_Al–H_i(+1), Mg has left its site.", "DD-r²SCAN": 0.0, "HISS": 0.06}, {"member": "C_Al–Mg_Al", "note": "Its own record has further notes. HSE06's and HISS's rest on an extended curve.", "DD-r²SCAN": 0.0, "HISS": 0.05}, {"member": "C_O–Mg_Al", "note": "Its own record has further notes. In C_O–Mg_Al(+2), C has left its site. In C_O–Mg_Al(+1), C has left its site.", "r²SCAN": 0.05}, {"member": "Cl_O–Mg_Al", "note": "+1 is never the stable charge. Its own record has further notes. In Cl_O–Mg_Al(+2), Mg has left its site. In Cl_O–Mg_Al(+1), Mg has left its site. DD-r²SCAN's and r²SCAN's rest on an extended curve.", "HSE06": 0.07, "DD-r²SCAN": 0.01, "HISS": 0.02}, {"member": "Ca_Al–Mg_Al", "note": "Its own record has further notes. HSE06's rests on an extended curve.", "DD-r²SCAN": 0.01}, {"member": "Mg_Al–Cu_i", "note": "Its own record has further notes.", "HSE06": 0.0, "HISS": 0.02, "r²SCAN": 0.0}, {"member": "Mg_Al–Y_Al", "note": "Its own record has further notes. HSE06's and DD-r²SCAN's rest on an extended curve.", "DD-r²SCAN": 0.04}, {"member": "La_Al–Mg_Al", "note": "Its own record has further notes. DD-r²SCAN's and HISS's rest on an extended curve.", "DD-r²SCAN": 0.01}]}]}